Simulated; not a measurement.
{"material": "amorphous La₅₆Ba₄₄ oxide", "family": "optical oxide films and glasses", "design": {"base": "La", "second": "Ba", "second_percent": 44, "third": null, "third_percent": 0, "fourth": null, "fourth_percent": 0}, "nominal_atomic_percent": {"Ba": 19.3, "La": 24.56, "O": 56.14}, "method": "One cell of this glass, which learned potentials quenched from the melt and DFT then relaxed. One cell's values scatter about the glass's. Springs kept the hot anions from pairing. So fast a quench leaves more disorder than a real glass has, and the composition may really crystallise or unmix. VASP then calculated the cells in r²SCAN+rVV10 at one k-point, without spin. A cell counts as relaxed if no force is over 0.15 eV/Å. A learned potential proposes how the ions follow a strain or a field, and directions in which it slides are pinned. That can leave one cell's modulus a fifth too high. The moduli are Voigt's averages, an upper bound. Neighbours are counted within 1.32 times the cation's usual distance to its three nearest anions, and their means are over the cations. The mean bond length averages each kind of bond's median. The formation energy is from the elements' crystals and molecules, whose runs had their own cutoff and k-meshes, with no correction. The electrons' responses are plain r²SCAN's. The spectrum is of independent electrons on a finer mesh, with the empty bands raised by HSE06's shift. Tauc's line is fitted where α is 30,000 to 200,000 per cm, and no gap is given where it ends well below the cells' lowest transitions. The index is at 633 nm, from ε∞ in a finite field, with that spectrum's dispersion.", "check_against_measurements": {"summary": "Against measurements on dense films and bulk glasses of oxides and oxynitrides, this method's mean error, and its root-mean-square error in a change, were: density 1% low and 5% (45 cases); Young's modulus 18% low and 21% (29 cases); index 1% high and 3% (34 cases); dielectric constant κ 3% low and 37% (76 cases); Tauc gap 13% low and 23% (31 cases, and 1 with no value). Over amorphous materials of all sorts, they were 1% high and 2% for 50 bond lengths, and 1% high and 13% for 53 coordination numbers. No formation energy or thermal conductivity was compared.", "properties": {"density": {"bar": "met", "least_change_taken_as_resolved": "12%"}, "Young's modulus": {"bar": "missed, with an error in a change of 21% (23% among films), against a bar of 11% and 64% for predicting no change", "least_change_taken_as_resolved": "26%"}, "refractive index": {"bar": "missed, with an error in a change of 4.1% among films, against a bar of 3.5% and 19% for predicting no change", "least_change_taken_as_resolved": "7%"}, "dielectric constant κ": {"bar": "missed, with an error in a change of 37% (45% among films), against a bar of 15% and 90% for predicting no change", "least_change_taken_as_resolved": "57%"}, "Tauc gap": {"bar": "missed, with an error in a change of 23%, against a bar of 9% and 39% for predicting no change", "least_change_taken_as_resolved": "26%"}, "mean bond length": {"bar": "missed, with an error in a change of 2.7% among films, against a bar of 2% and 22% for predicting no change", "least_change_taken_as_resolved": "4%"}, "mean coordination number": {"bar": "missed, with an error in a change of 13% (15% among films), against a bar of 10% and 69% for predicting no change", "least_change_taken_as_resolved": "17%"}}}, "known_limit": "In the comparison with measurements, five of nine films with much La or Zr had a calculated κ of 1.6 to 1.8 times the measured one, though two of LaLuO₃ had a third too little. So a rise in κ that comes from adding either may not be real.", "atoms_in_the_cell": {"Ba": 19, "La": 24, "O": 55}, "density_g_per_cm3": 6.05, "youngs_modulus_gpa": 53.171, "mean_coordination": 5.977, "mean_bond_length_angstrom": 2.573, "formation_energy_ev_per_atom": -3.304, "bulk_modulus_gpa": 67.625, "shear_modulus_gpa": 19.42, "failures": [], "structure_from_the_learned_potential": {"cubic_cell_side_angstrom": 12.38, "positions_angstrom": {"Ba": [[0.595, 7.067, 1.45], [1.551, 9.364, 4.476], [8.775, 10.573, 8.806], [4.83, 7.204, 7.981], [5.236, 5.239, 1.1], [2.178, 3.796, 2.518], [7.001, 0.66, 6.932], [1.428, 9.067, 8.392], [8.278, 4.755, 11.496], [11.077, 6.827, 10.351], [4.564, 2.939, 8.977], [1.522, 3.689, 11.266], [0.229, 0.62, 3.223], [8.235, 12.043, 3.692], [3.516, 11.614, 6.524], [2.234, 10.698, 0.904], [10.089, 8.345, 6.55], [9.856, 3.018, 5.418], [8.461, 1.622, 10.228]], "La": [[1.474, 2.264, 6.249], [11.919, 5.966, 4.873], [7.145, 7.934, 10.62], [5.172, 1.245, 12.23], [5.167, 10.986, 9.781], [1.657, 0.554, 9.654], [9.049, 7.318, 1.438], [8.479, 11.016, 0.274], [7.416, 2.58, 2.062], [11.274, 11.961, 6.799], [10.741, 9.807, 2.958], [5.006, 3.234, 5.207], [5.681, 9.303, 1.937], [8.107, 5.585, 7.794], [11.284, 1.044, 12.273], [10.631, 3.912, 1.797], [3.109, 7.525, 11.396], [7.435, 5.918, 4.413], [11.568, 10.115, 11.104], [11.288, 3.175, 8.605], [6.356, 9.421, 5.603], [1.561, 5.407, 7.77], [4.427, 0.356, 3.175], [3.85, 6.74, 4.583]], "O": [[11.378, 10.077, 8.691], [1.736, 6.629, 3.738], [0.029, 4.928, 9.541], [6.156, 0.838, 9.687], [2.629, 6.851, 9.179], [11.809, 1.325, 5.427], [5.829, 10.869, 3.84], [4.562, 1.585, 6.862], [6.876, 7.255, 0.411], [0.41, 9.424, 2.155], [5.907, 7.818, 3.692], [3.862, 8.747, 5.92], [11.645, 10.513, 4.984], [1.13, 0.146, 7.322], [0.333, 7.311, 6.726], [10.622, 5.879, 0.353], [0.896, 8.457, 11.204], [9.592, 1.078, 7.682], [2.409, 11.59, 3.531], [3.3, 1.696, 10.866], [10.586, 11.691, 1.555], [6.546, 5.875, 9.511], [6.494, 3.234, 12.199], [7.088, 4.176, 6.021], [10.709, 7.447, 3.227], [4.591, 2.313, 1.809], [12.148, 4.203, 3.485], [7.211, 10.275, 10.798], [9.832, 11.864, 10.933], [0.625, 11.814, 11.508], [4.612, 11.603, 1.082], [9.451, 2.227, 3.113], [3.008, 11.073, 9.007], [6.47, 1.533, 4.202], [9.622, 5.804, 5.738], [7.096, 7.317, 6.324], [2.771, 5.535, 0.208], [9.564, 2.698, 0.049], [8.973, 7.67, 8.912], [12.087, 1.876, 10.239], [12.275, 4.08, 6.57], [3.65, 5.175, 6.393], [2.828, 2.204, 4.37], [4.925, 8.588, 10.21], [5.889, 10.773, 7.622], [1.984, 2.956, 8.447], [0.276, 2.548, 1.089], [8.309, 9.611, 2.214], [8.517, 10.592, 5.999], [5.211, 5.01, 3.666], [9.774, 8.815, 12.058], [7.322, 0.486, 1.111], [9.283, 4.101, 9.21], [8.26, 5.024, 2.242], [3.678, 8.517, 1.117]]}}, "structure_relaxed_by_dft": {"cubic_cell_side_angstrom": 12.326, "positions_angstrom": {"Ba": [[0.596, 6.96, 1.425], [1.553, 9.267, 4.418], [8.683, 10.492, 8.764], [4.862, 7.311, 7.965], [5.19, 5.411, 1.111], [2.187, 3.763, 2.496], [6.924, 0.609, 6.886], [1.363, 9.016, 8.363], [8.205, 4.743, 11.477], [10.984, 6.761, 10.28], [4.614, 2.949, 8.967], [1.556, 3.642, 11.199], [0.225, 0.622, 3.198], [8.214, 12.09, 3.649], [3.513, 11.467, 6.489], [2.215, 10.589, 0.867], [10.056, 8.307, 6.459], [9.757, 2.983, 5.454], [8.536, 1.65, 10.057]], "La": [[1.493, 2.177, 6.222], [11.869, 5.899, 4.858], [7.151, 7.95, 10.621], [5.202, 1.235, 12.166], [5.129, 10.967, 9.786], [1.673, 0.511, 9.591], [9.001, 7.32, 1.469], [8.432, 11.051, 0.304], [7.199, 2.697, 2.163], [11.187, 11.888, 6.786], [10.678, 9.8, 2.992], [4.957, 3.244, 5.286], [5.667, 9.293, 1.89], [8.059, 5.587, 7.787], [11.279, 1.022, 12.185], [10.535, 3.863, 1.76], [3.072, 7.498, 11.331], [7.444, 5.872, 4.402], [11.467, 10.022, 11.054], [11.304, 3.224, 8.533], [6.396, 9.384, 5.534], [1.646, 5.386, 7.706], [4.383, 0.352, 3.145], [3.879, 6.715, 4.521]], "O": [[11.278, 9.966, 8.66], [1.745, 6.543, 3.718], [0.1, 4.934, 9.493], [6.207, 0.853, 9.577], [2.696, 6.831, 9.127], [11.721, 1.299, 5.413], [5.792, 10.85, 3.842], [4.466, 1.513, 6.883], [6.827, 7.33, 0.462], [0.348, 9.334, 2.108], [5.964, 7.75, 3.64], [3.889, 8.699, 5.853], [11.632, 10.444, 5.0], [1.123, 0.075, 7.285], [0.389, 7.252, 6.681], [10.572, 5.891, 0.39], [0.868, 8.374, 11.137], [9.491, 1.095, 7.598], [2.359, 11.516, 3.448], [3.347, 1.611, 10.768], [10.511, 11.689, 1.572], [6.513, 5.854, 9.525], [6.397, 3.283, 12.185], [7.038, 4.159, 6.067], [10.541, 7.465, 3.362], [4.495, 2.246, 1.764], [12.076, 4.176, 3.423], [7.141, 10.289, 10.827], [9.795, 11.812, 10.875], [0.628, 11.714, 11.438], [4.604, 11.491, 1.002], [9.283, 2.295, 3.125], [2.987, 10.95, 8.972], [6.359, 1.572, 4.225], [9.597, 5.692, 5.752], [7.161, 7.31, 6.257], [2.725, 5.504, 0.205], [9.591, 2.682, 12.265], [8.885, 7.665, 8.869], [12.041, 1.829, 10.118], [12.311, 4.075, 6.501], [3.711, 5.199, 6.346], [2.84, 2.168, 4.354], [4.907, 8.582, 10.246], [5.879, 10.613, 7.639], [2.012, 2.958, 8.388], [0.29, 2.53, 1.057], [8.283, 9.631, 2.223], [8.526, 10.567, 5.982], [5.249, 4.902, 3.633], [9.6, 8.762, 11.946], [7.238, 0.556, 1.222], [9.324, 4.184, 9.185], [8.192, 5.044, 2.173], [3.662, 8.379, 1.211]]}}, "run_times": ["melt and quench on the learned potential PET-MAD-S 1.6 (with VASP's single points, to correct its pressure), 6 runs (98 atoms): 7,060 to 11,208 s each on 4 vCPUs (AMD EPYC).", "r²SCAN+rVV10 relaxation in VASP, 6 runs (98 atoms): 1,136 to 4,558 s each on 16 vCPUs (AMD EPYC, Intel Xeon).", "r²SCAN response to a field in VASP, 4 runs (98 atoms): 3,300 to 4,787 s each on 16 vCPUs (AMD EPYC, Intel Xeon).", "r²SCAN+rVV10 force constants in VASP, 4 runs (98 atoms): 1,005 to 2,918 s each on 16 vCPUs (AMD EPYC).", "r²SCAN+rVV10 elastic constants in VASP, 6 runs (98 atoms): 2,425 to 3,874 s each on 16 vCPUs (AMD EPYC, Intel Xeon).", "HSE06 levels in VASP, 4 runs (98 atoms): 441 to 757 s each on 16 vCPUs (AMD EPYC, Intel Xeon).", "r²SCAN optical spectrum in VASP, 4 runs (98 atoms): 2,216 to 3,694 s each on 16 vCPUs (AMD EPYC)."]}